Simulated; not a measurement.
{"series": "ZrI3*, on the clean faces of conductors", "what_changes": "the face", "about": "These values are gathered from the members' own records, and the series may have further members that aren't given here. A pair of members is compared in the methods that have both. The methods disagree on it if two put it in opposite orders, each by more than any stated margin, and it's otherwise too close to tell if one is within that margin. Signs are counted likewise. A percentage is null where the mean size is within the margin. Agreement between methods doesn't show that they're right.", "quantities": [{"quantity": "the energy of ZrI3(g) → ZrI3*, in eV", "methods_and_checks": ["Plane-wave PAW DFT. rev-vdW-DF2 made the structures and vibrations, from starts that learned potentials proposed, and r²SCAN+rVV10, optB88-vdW and RPBE are single points on those structures. optB88-vdW is close kin to rev-vdW-DF2, so their agreement shows little, and RPBE has no dispersion, so it binds large fragments too weakly. A star marks what is adsorbed. Each fragment is alone in its cell on a clean face, where a film that grows is crowded and rough. Energies are electronic, with no zero-point energy unless they say so. Against 9 binding energies of H, O and small molecules on Ru, Rh and Ir, derived from measurements, the mean absolute error was 0.33 eV (29% of the mean size) in rev-vdW-DF2, 0.49 (43%) in r²SCAN+rVV10, 0.33 (29%) in optB88-vdW and 0.29 (25%) in RPBE. In rev-vdW-DF2, all of them were too strong. RPBE's error is mostly that of NH₃ and two alkanes, which it binds too weakly or not at all. In rev-vdW-DF2, 7 differences between them of over 0.2 eV (0.61 on average) were 25% off, and 100% had the right sign. So rev-vdW-DF2 missed our pass mark (0.2 eV and 25%, with differences under 50% off and 85% right in sign). Trends between faces are barely tested. No measured case had a halogen, a precursor or a large ligand, or was on Mo or a compound. In all 26 whole reactions that were checked against tabulated enthalpies (of metal halides, carbonyls and RuO₄), all four methods put the way from the gaseous precursor to the film too far uphill, by a mean 1.6 to 1.9 eV a molecule (47% to 57% of the mean size). Their spread doesn't show this error, and how it's shared among the steps is unknown."], "members": [{"member": "D0₂₃-ZrAl₃(110)", "rev-vdW-DF2": -3.44, "r²SCAN+rVV10": -3.41, "optB88-vdW": -3.38, "RPBE": -2.2}, {"member": "ZrSi₂(021)", "rev-vdW-DF2": -4.06, "r²SCAN+rVV10": -3.95, "optB88-vdW": -3.92, "RPBE": -2.3}], "agreement": {"margin": 0.05, "all methods but RPBE": {"on_each_member's_sign": {"agree": 2, "disagree": 0}, "on_each_pair's_order": {"agree": 1, "disagree": 0}}, "all methods": {"on_each_member's_sign": {"agree": 2, "disagree": 0}, "on_each_pair's_order": {"agree": 1, "disagree": 0}}, "r²SCAN+rVV10 against rev-vdW-DF2": {"on_each_member's_sign": {"agree": 2, "disagree": 0}, "on_each_pair's_order": {"agree": 1, "disagree": 0}, "mean_difference": 0.07, "mean_absolute_difference_as_percent_of_the_mean_size": 1.9, "mean_absolute_difference_in_changes_between_members_as_percent_of_their_mean_size": 12.9}, "optB88-vdW against rev-vdW-DF2": {"on_each_member's_sign": {"agree": 2, "disagree": 0}, "on_each_pair's_order": {"agree": 1, "disagree": 0}, "mean_difference": 0.1, "mean_absolute_difference_as_percent_of_the_mean_size": 2.7, "mean_absolute_difference_in_changes_between_members_as_percent_of_their_mean_size": 12.9}, "RPBE against rev-vdW-DF2": {"on_each_member's_sign": {"agree": 2, "disagree": 0}, "on_each_pair's_order": {"agree": 1, "disagree": 0}, "mean_difference": 1.5, "mean_absolute_difference_as_percent_of_the_mean_size": 40.0, "mean_absolute_difference_in_changes_between_members_as_percent_of_their_mean_size": 83.9}}}]}